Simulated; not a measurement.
{"formula": "SrSnVO5", "space_group": "C2/c", "property": "dielectric response", "method": {"name": "r²SCAN+U (U = 1 eV on V) finite displacements for the vibrations and the Born charges, by forces and Berry phases, and HSE06 perturbation theory for the electronic permittivity, at 0 K, in its magnetic order", "program": "dft", "known_error": "In our tests of this method on magnetic insulators in which HSE06 gave a value, most of them with a U, the electronic permittivity was typically 5% from the measured one (12 crystals, whose mean errors reached 10%), and the static one typically 7% (15, many measured at room temperature, whose mean errors reached 21%)."}, "notes": ["Perturbation theory here doesn't take r²SCAN with spin, so the electronic permittivity is HSE06's, on the same structure.", "The indices and the reflectance, at normal incidence, hold well below the gap and above the vibrations, and the polarisability is by Clausius and Mossotti's relation. A single permittivity is a mean over directions, and the single index and the reflectance follow from the mean electronic permittivity. The principal indices are listed lowest first, and the birefringence is their spread.", "Tensors have x along a and y in the plane of a and b, and a Born tensor is that of the atom at its site's listed position, with a row for each direction of the field. An element's sites are numbered in the structure's order.", "The listed frequencies are harmonic, at Γ and transverse, with each degenerate set given once. Stability away from Γ wasn't calculated.", "The values leave out spin–orbit coupling.", "The remaining notes are on the crystal's structure and ground state.", "r²SCAN+U can choose the wrong magnetic order, or give one to a crystal that really has none.", "A U can give moments to a compound with one d electron that really has none, as it does the metal SrVO₃, and VO₂, whose ions really pair."], "caution": "Some of these results are doubtful; see the notes after them.", "values": {"static_permittivity": 15.5, "electronic_permittivity": 3.8, "ionic_permittivity": 11.7, "refractive_index": 1.95, "principal_refractive_indices": [1.89, 1.945, 2.011], "birefringence": 0.121, "reflectance_below_the_gap": 0.104, "electronic_polarisability_Å3_per_formula_unit": 12.7, "static_permittivity_tensor": [[20.2, 0, -2.8], [0, 11.9, 0], [-2.8, 0, 14.4]], "electronic_permittivity_tensor": [[3.66, 0, 0.11], [0, 4.04, 0], [0.11, 0, 3.69]], "born_charges_e": [{"site": "Sr", "mean": 2.58, "tensor": [[2.59, 0, 0.01], [0, 2.86, 0], [-0.12, 0, 2.28]]}, {"site": "Sn", "mean": 4.65, "tensor": [[4.51, 0.84, -0.19], [0.95, 4.78, -0.18], [0.84, -0.08, 4.65]]}, {"site": "V", "mean": 3.94, "tensor": [[3.86, 0, 0.56], [0, 4.42, 0], [-0.1, 0, 3.53]]}, {"site": "O1", "mean": -2.16, "tensor": [[-1.74, 0, 0.56], [0, -2.16, 0], [0.29, 0, -2.6]]}, {"site": "O2", "mean": -2.22, "tensor": [[-2.2, 0.75, 0.5], [0.79, -2.51, -0.86], [0.36, -0.77, -1.94]]}, {"site": "O3", "mean": -2.28, "tensor": [[-2.41, -1.0, -0.97], [-0.75, -2.45, -0.78], [-0.82, -0.71, -1.99]]}], "infrared_active_frequencies_cm-1": [62, 118, 131, 158, 193, 196, 207, 226, 244, 246, 259, 273, 293, 371, 373, 379, 412, 422, 485, 601, 687, 705, 767, 781], "permittivity_that_each_adds": [3.17, 0.53, 0.08, 0.84, 0.14, 1.0, 0.38, 1.07, 0.66, 0.13, 0.67, 0.02, 0.66, 0.13, 0.2, 0.0, 0.12, 0.18, 0.3, 0.52, 0.44, 0.42, 0.03, 0.0], "other_optical_frequencies_cm-1": [51, 84, 128, 137, 191, 209, 214, 262, 271, 322, 329, 388, 391, 407, 426, 481, 581, 639, 660, 777, 820], "highest_polar_longitudinal_frequency_cm-1": 841}, "structure": {"cell": {"a": 6.817, "b": 9.485, "c": 7.347, "beta": 111.8}, "sites": [["Sr", "4e", 0, 0.332, 0.25], ["Sn", "4a", 0, 0, 0], ["V", "4e", 0, 0.6808, 0.25], ["O", "4e", 0, 0.0769, 0.25], ["O", "8f", 0.1003, 0.2029, 0.6107], ["O", "8f", 0.1787, 0.4372, 0.9215]], "relaxed_in": "r²SCAN+U (U = 1 eV on V)", "starting_structure": "a calculated one from the Alexandria database"}, "ground_state": {"method": "r²SCAN+U", "program": "dft", "energy_above_hull_meV_per_atom": 54, "magnetic_order": "antiferromagnetic"}, "notes_on_the_results": {"notes": ["Of the 11.7 that the ions add to the mean permittivity, 3.17 comes from the vibration at 62 cm⁻¹ (kinetic energy 68% Sr, 21% Sn and 11% O), 1.07 from that at 226 cm⁻¹ (38% O, 38% Sn and 23% V) and 1.00 from that at 196 cm⁻¹ (41% O, 35% Sn and 22% V). The polar vibrations' mean frequency, weighted by what each adds and taken over inverse squares, is 108 cm⁻¹.", "The lowest optical vibration's kinetic energy is 89% Sr, and the highest one's 88% O and 12% V.", "Where the gap without exact exchange is narrow or closed, as it is here, HSE06's electronic permittivity can be far off.", "The structure's symmetry forbids piezoelectricity.", "For comparison, the crystal was relaxed again and calculated wholly in PBEsol, with a U of 2.4 eV on V. Its volume there is 0.4% smaller. Its gap on the k-mesh is then 1.18 eV. That gives a mean electronic permittivity of 4.66 and a static one of 18.0, with the lowest vibration at 41 cm⁻¹. That relaxation, and any run in PBEsol with phonons or Berry phases, count in this record's times, but not in its values."]}, "run_times": {"this_property": ["r²SCAN+U finite-difference Γ-point phonons with their ground state (16 atoms, 96 k-points, spin-polarised): 15 min on 16 vCPUs (Intel Xeon).", "r²SCAN+U single point with Berry-phase polarisation, 28 runs (16 atoms, 245 k-points, spin-polarised): 17 s to 3.1 min each on 16 vCPUs, summing to 24 min.", "HSE06 single point (16 atoms, 45 k-points, spin-polarised): 6.8 min on 16 vCPUs (Intel Xeon).", "HSE06 DFPT permittivity and Born charges with their ground state (16 atoms, 45 k-points, further k-points of its own for the field's response, spin-polarised): 8.9 min on 32 vCPUs (AMD EPYC).", "PBEsol+U single point, 4 runs (16 atoms, spin-polarised): from 10 s (24 k-points, light settings) to 20 s (45 k-points) on 4 vCPUs (AMD EPYC), summing to 59 s.", "PBEsol+U single point (16 atoms, 175 k-points, spin-polarised): 16 s on 16 vCPUs (AMD EPYC).", "PBEsol+U search for the lowest filling of the orbitals, 2 runs (16 atoms, 18 k-points, spin-polarised, light settings): 17 to 24 s each on 4 vCPUs (AMD EPYC).", "PBEsol+U relaxation (16 atoms, 45 k-points, spin-polarised, 6 steps): 15 s on 16 vCPUs (AMD EPYC).", "PBEsol+U single point with band energies, 3 runs (16 atoms, 175 k-points, spin-polarised): from 15 s (bands at 32 k-points) to 31 s (bands at 120 k-points) on 16 vCPUs (AMD EPYC), summing to 64 s.", "PBEsol+U DFPT Γ-point phonons, permittivity and Born charges with their ground state (16 atoms, 96 k-points, further k-points of its own for the field's response, spin-polarised): 1.7 min on 16 vCPUs (AMD EPYC).", "Together these used 18 vCPU-hours."]}}